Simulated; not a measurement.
{"formula": "MgCdTe2", "space_group": "R3m", "property": "point defect", "of": {"defect": "interstitial Cd"}, "method": {"name": "r²SCAN+rVV10 supercell at one k-point, searched from several starting structures in PBEsol, corrected for its size, and set against HSE06's band edges", "program": "VASP 6.6.1, with our DFT code for the band edges and the permittivity, and pydefect 0.10.1 for the correction", "known_error": "This sort of defect wasn't checked systematically, but donors' levels deeper than 0.1 eV were 0.4 eV from measured ones on average, and anion vacancies' 0.6 eV; formation energies were 0.5 eV off for Schottky and Frenkel pairs, nearly all in halides, and a like calculation of neutral oxygen vacancies was 0.8 eV off."}, "notes": ["Charges from +2 to 0 were calculated, in a supercell of 48 atoms whose images lie 12.1 Å apart. There, at one mean-value k-point, away from Γ, VASP relaxed seven defect structures with PBEsol, and then, with r²SCAN+rVV10, the best at each charge that the defect held. A relaxation stops, often at its first step in the second functional, once it is predicted to gain under 4 meV more in the first or 8 meV in the second, and that gain is counted. One that runs out of steps may have up to 50 meV left. The size correction (after Kumagai and Oba) uses a static permittivity of 8.6 to 8.7 by axis.", "The remaining notes are on the crystal's structure and ground state.", "The gap in r²SCAN+rVV10 is typically 20 to 30% too narrow, by our tests.", "With spin–orbit coupling a gap in r²SCAN+rVV10 is usually too narrow, so it needn't be nearer the real one than the gap without."], "caution": "Some of these results are doubtful; see the notes after them.", "structure": {"cell": {"a": 4.585, "c": 22.399}, "sites": [["Mg", "3a", 0, 0, 0], ["Cd", "3a", 0, 0, 0.4986], ["Te", "3a", 0, 0, 0.3725], ["Te", "3a", 0, 0, 0.8755]], "relaxed_in": "r²SCAN+rVV10", "starting_structure": "a calculated one from the Alexandria database"}, "values": {"host_band_gap_eV": 2.22, "stable_charges": [2, 1, 0], "further_charges_may_be_stable": true, "transition_levels": [{"charges": "+2/+1", "above_valence_band_eV": 1.56, "below_conduction_band_eV": 0.66}, {"charges": "+1/0", "above_valence_band_eV": 1.73, "below_conduction_band_eV": 0.49}], "formation_energy_with_fermi_level_at_valence_band_top_eV": {"+2": -0.91, "+1": 0.65, "0": 2.38}, "formation_energy_with_fermi_level_in_mid_gap_eV": 1.31, "growth_for_these_energies": {"favours_the_defect": "most", "chemical_potentials_from_elements_at_0_K_eV": {"Cd": 0.0}, "in_equilibrium_with": ["elemental Cd"]}, "opposite_growth": {"chemical_potentials_from_elements_at_0_K_eV": {"Cd": -0.94}, "in_equilibrium_with": ["solid MgTe₂ from the Materials Project"], "adds_to_formation_energy_eV": 0.94}, "unpaired_electrons": {"+2": 0, "+1": 1, "0": 0}, "capture_of_a_carrier": {"charge_before": 1, "captures": "hole", "zero_phonon_line_eV": 1.56, "relaxation_energy_eV": 0.33, "mean_phonon_energy_meV": 18, "huang_rhys_factor": 18.1, "classical_barrier_to_nonradiative_capture_eV": 1.16, "emission_peak_if_radiative_eV": 1.23, "emission_width_at_300_K_eV": 0.31}}, "ground_state": {"method": "r²SCAN+rVV10", "program": "our DFT code", "energy_above_hull_meV_per_atom": 2, "magnetic_order": "none"}, "notes_on_the_results": {"notes": ["Aligned by the mean electrostatic potential, HSE06's valence-band top lies 0.25 eV below r²SCAN+rVV10's, and its conduction-band bottom 0.13 eV above r²SCAN+rVV10's, whose gap is 1.84 eV with the supercell's settings. These values leave out spin–orbit coupling, which narrows the ground state's gap by 0.26 eV. Unless it is said below, a deep level stays put while those edges move, so its depth changes by that edge's shift.", "At a charge of +2, it has 4 Te at 2.85 Å, 3 Cd at 3.33 to 3.35 Å and 3 Mg at 3.39 Å. At a charge of +1, with one unpaired electron and 32% of the atoms' spin on one Cd, it has 4 Te at 2.94 Å, 3 Mg at 3.20 to 3.33 Å and 3 Cd at 3.28 to 3.35 Å. At a charge of 0, it has 3 Mg at 2.99 to 3.21 Å, 4 Te at 3.05 to 3.09 Å and 3 Cd at 3.19 to 3.33 Å.", "These energies put the crystal 2 meV per atom above its competing phases of other formulas, which is within the functional's error, so it is taken as level with them, which narrows the chemical potentials' range or fixes them.", "At a charge of +1 the defect can capture a hole from the valence-band top, which frees 1.56 eV. The atoms then move, by 4.0 amu^½ Å in mass-weighted distance, and give 0.33 eV to phonons, so the emission peaks at 1.23 eV. Of that relaxation, 0.09 eV is the correction for the cell's size, mostly for the ions' polarisation beyond it. The motion and its forces are only those within the cell. By the forces that set off that motion, the phonons' mean energy is 18 meV, and so the Huang–Rhys factor is 18. That makes the band 0.18 eV wide at half its height in the cold, and 0.31 eV at 300 K. The two states' parabolas cross 1.2 eV up, which is the classical barrier to capture without light. Any error in HSE06's gap passes into these energies. Stiff modes rule the phonons' mean energy, so the Huang–Rhys factor is a lower bound. In our tests in GaN, this method's emission peaks were 0.15 to 0.9 eV too low.", "No run was made at a negative charge, since the search stops where PBEsol shows no level of the defect's own for more electrons, so such a state isn't ruled out.", "With the Fermi level less than 0.45 eV above the valence-band top its energy is below zero, so it would form until it had pushed the Fermi level back.", "The charge +1 is stable by only 0.08 eV, which is within this method's error, so it may not be stable at all. Each charge's spin was chosen in PBEsol, at a k-point that splits degenerate levels, so a higher one may be the true one. Only its likeliest places were calculated, so a lower one may have been missed. Only the nearest neighbours are listed, so longer bonds may be left out."]}, "run_times": {"this_property": ["Our DFT code, r²SCAN single point, 2 runs (4 atoms): 4 s (64 k-points) and 8 s (256 k-points) on 4 vCPUs (AMD EPYC).", "Our DFT code, r²SCAN single point with band energies, 3 runs (4 atoms): from 4 s (196 k-points, bands at 4 k-points) to 11 s (64 k-points, bands at 68 k-points) on 4 vCPUs (AMD EPYC), summing to 20 s.", "Our DFT code, HSE06 single point (4 atoms, 64 k-points): 15 s on 16 vCPUs (AMD EPYC).", "Our DFT code, r²SCAN DFPT Γ-point phonons, permittivity and Born charges with their ground state (4 atoms, 108 k-points, 500-point k-mesh for the density and further k-points of its own for the field's response): 48 s on 4 vCPUs (AMD EPYC).", "pydefect, finite-size charge corrections, 9 runs: 2 to 3 s each on 4 vCPUs (AMD EPYC), summing to 20 s.", "Its runs, timed or not, include those on the perfect crystal, and any on an element, but not those behind its hull of competing phases."]}}